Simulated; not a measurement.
{"formula": "Sr2CaSn9", "space_group": "P4/mmm", "property": "electric field gradients and quadrupole couplings", "method": {"name": "r²SCAN", "program": "dft", "known_error": "In our tests on 74 crystals, 83 quadrupole couplings of various elements lay typically 10% from the measured ones, and within 25% four times in five, though small ones can be far off."}, "notes": ["The gradients are for atoms at rest. Vzz is the tensor's principal value of largest size. A coupling is the size of eQVzz/h, for the isotope's tabulated quadrupole moment Q (Stone, IAEA, INDC(NDS)-0833, 2021). A site's number counts its element's sites in the structure's order.", "Spin–orbit coupling is left out, which can move the gradients at and beside Sn. In our tests it moved some heavy elements' by next to nothing, and Bi's in Bi₂Se₃ by over half.", "The remaining notes are on the crystal's structure and ground state.", "r²SCAN puts grey tin, the reference for Sn, about 0.1 eV per atom too far below white tin, the metal (against the real difference in Mehl et al., arXiv:2010.07168). So a metal's formation energy can be about 0.1 eV too high for each Sn atom, as our fit to measured intermetallics also finds, with a wide scatter. That changes its energy above the hull only where elemental Sn is a competing phase."], "caution": "Some of these results are doubtful; see the notes after them.", "structure": {"cell": {"a": 4.808, "c": 14.46}, "sites": [["Sr", "2g", 0, 0, 0.3309], ["Ca", "1a", 0, 0, 0], ["Sn", "1c", 0.5, 0.5, 0], ["Sn", "2e", 0, 0.5, 0.5], ["Sn", "2h", 0.5, 0.5, 0.3316], ["Sn", "4i", 0, 0.5, 0.1615]], "relaxed_in": "r²SCAN", "starting_structure": "a calculated one from the Alexandria database"}, "values": {"sites": {"Sr": {"Vzz_1e21_V_per_m2": 0.46, "asymmetry": 0.0, "isotope": "87Sr", "quadrupole_coupling_size_MHz": 3.41, "highest_NQR_line_MHz": 0.568}, "Ca": {"Vzz_1e21_V_per_m2": -0.28, "asymmetry": 0.0, "Vzz_axis": "along c", "isotope": "43Ca", "quadrupole_coupling_size_MHz": 0.273, "highest_NQR_line_MHz": 0.058}, "Sn1": {"Vzz_1e21_V_per_m2": 10.5, "asymmetry": 0.0}, "Sn2": {"Vzz_1e21_V_per_m2": 13.3, "asymmetry": 0.0}, "Sn3": {"Vzz_1e21_V_per_m2": 14.9, "asymmetry": 0.0}, "Sn4": {"Vzz_1e21_V_per_m2": 13.5, "asymmetry": 0.0}}}, "ground_state": {"method": "r²SCAN", "program": "dft", "energy_above_hull_meV_per_atom": 77, "magnetic_order": "none"}, "notes_on_the_results": {"notes": ["At Ca, a coarser mesh of k-points changes the gradient by 8%.", "At Sr, Sn1, Sn2, Sn3 and Sn4, a coarser mesh of k-points may change the gradient by up to a quarter, or by 0.04 × 10²¹ V/m² where it is small."]}, "run_times": {"this_property": ["r²SCAN single point with electric field gradients (12 atoms, 588 k-points): 13 s on 16 vCPUs (AMD EPYC).", "r²SCAN single point with electric field gradients (12 atoms, 256 k-points): 25 s on 4 vCPUs (AMD EPYC).", "Together these used 5.1 vCPU-minutes."]}}